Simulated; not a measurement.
{"formula": "Zr4Zn3In", "space_group": "P4/mmm", "property": "optical response and colour of a metal", "method": {"name": "r²SCAN", "program": "dft", "known_error": "In our tests on 21 metals, its reflectance near 633 nm missed the measured one by 4 percentage points in the median, but by 19 to 28 in copper, TiN and AuAl₂, and in an earlier test by 38 in VN."}, "notes": ["The spectrum is that of independent particles, without local fields or spin–orbit coupling. The free electrons' damping isn't calculated, but taken as 0.1 eV. The transitions between bands are smeared by 0.1 eV, and their lifetimes, which would smooth peaks and dips, are left out.", "A reflectance is a flat surface's at normal incidence, and the colour is that of its mirror reflection in daylight. They and ε are means over polarisations. The film is free-standing and has that mean ε, and the sunlight is AM1.5G. The sphere is far smaller than the wavelength, and a value for a range is a mean over photon energy.", "The lowest plasmon is taken as the first energy at which ε₁ rises through zero with an ε₂ under 2, or under 5 if that zero is sharp. The strongest peak of energy loss can lie far higher. Over 8 eV ε₁ often grazes zero, so the plasmon can be many eV wide, and another zero could have counted. Its energy hasn't been tested against measurement."], "structure": {"cell": {"a": 3.259, "c": 14.515}, "sites": [["Zr", "2g", 0, 0, 0.1176], ["Zr", "2g", 0, 0, 0.357], ["Zn", "1c", 0.5, 0.5, 0], ["Zn", "2h", 0.5, 0.5, 0.2352], ["In", "1d", 0.5, 0.5, 0.5]], "relaxed_in": "r²SCAN", "starting_structure": "a calculated one from the Alexandria database"}, "values": {"unscreened_plasma_energy_of_free_electrons_eV": 2.81, "least_unscreened_plasma_energy_over_polarisations_eV": 1.66, "polarisation_of_plasmon_and_onset": "across c", "lowest_plasmon_eV": 14.79, "interband_onset_eV": null, "reflectance_percent": {"450 nm": 54, "550 nm": 55, "633 nm": 54, "650 nm": 53}, "permittivity_at_633_nm": {"ε1": 4.9, "ε2": 24}, "interband_ε2": {"0.5 eV": 44, "0.75 eV": 40, "1 eV": 34, "1.25 eV": 26, "1.5 eV": 26, "2 eV": 24, "3 eV": 15, "5 eV": 7.2}, "colour_CIELAB": {"L*": 79, "a*": -1, "b*": 1, "C*": 2}, "sunlight_absorbed_by_an_opaque_piece_percent": 44, "daylight_through_a_10_nm_film_percent": 19, "width_of_hyperbolic_range_eV": 0.0, "absorption_of_a_small_sphere_in_water_um2_per_um3": {"400 to 700 nm": 14, "700 to 1350 nm": 4.8}, "mean_interband_ε2_from_800_to_2500_nm": 33}, "ground_state": {"method": "r²SCAN", "program": "dft", "energy_above_hull_meV_per_atom": 35, "magnetic_order": "none"}, "notes_on_the_results": {"notes": ["The free electrons' plasma energy is 2.81 eV (3.2 across c and 1.7 along c). The plasmon is given for light polarised across c, where the crystal conducts best. That polarisation's ε₁ first rises through zero at 0.56 eV, but with an ε₂ of 40 that is too damped to count as a plasmon. The lowest zero that is sharp, or has little loss, is the plasmon at 14.79 eV.", "Up to 8 eV, the mean ε₂ of the transitions between bands has a local peak of 8.5 at 7.1 eV. For light polarised across c, the ε₂ of the transitions between bands is already over 1 at 0.3 eV, the lowest energy that is looked at, so no onset is given. A clear window, in which it stays under 1 just above the plasmon, is looked for only where the plasmon lies under 5 eV.", "The absorption of a small sphere of it in water has no strong, clear peak between 0.5 and 5 eV, but rises to 68 μm² per μm³ by 5 eV. The sphere's plasmon needs ε₁ near −3.5 and a small ε₂.", "From 5.85 eV to 6.60 eV, ε₁ is negative for one polarisation and positive for another, and that is the widest of several such stretches. But to count as hyperbolic it has to be larger in size than ε₂ in both, and no such range is 0.05 eV wide. Within that stretch it comes nearest at 6.36 eV, where ε is −0.70 + 5.7i across c and 0.73 + 6.3i along c."]}, "run_times": {"this_property": ["r²SCAN single point with independent-particle optics (8 atoms, 507 k-points, 116 bands, k·p interpolation between the k-points): 77 s on 4 vCPUs (AMD EPYC)."]}}